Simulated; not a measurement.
{"formula": "PbMgGeCl6", "space_group": "P-31c", "property": "electric field gradients and quadrupole couplings", "method": {"name": "r²SCAN+rVV10", "program": "dft", "known_error": "In our tests on 74 crystals, 83 quadrupole couplings of various elements lay typically 10% from the measured ones, and within 25% four times in five, though small ones can be far off."}, "notes": ["The gradients are for atoms at rest. Vzz is the tensor's principal value of largest size. A coupling is the size of eQVzz/h, for the isotope's tabulated quadrupole moment Q (Stone, IAEA, INDC(NDS)-0833, 2021).", "Spin–orbit coupling is left out, which can move the gradients at and beside Pb. In our tests it moved some heavy elements' by next to nothing, and Bi's in Bi₂Se₃ by over half.", "The remaining notes are on the crystal's structure and ground state.", "Without spin–orbit coupling, the gap in r²SCAN+rVV10 of a halide of Tl or Pb is typically about 10% too narrow.", "With spin–orbit coupling a gap in r²SCAN+rVV10 is usually too narrow, so it needn't be nearer the real one than the gap without."], "structure": {"cell": {"a": 6.642, "c": 12.296}, "sites": [["Pb", "2b", 0, 0, 0], ["Mg", "2c", "1/3", "2/3", 0.25], ["Ge", "2d", "2/3", "1/3", 0.25], ["Cl", "12i", 0.0172, 0.3687, 0.1322]], "relaxed_in": "r²SCAN+rVV10", "starting_structure": "a calculated one from the Alexandria database"}, "values": {"sites": {"Pb": {"Vzz_1e21_V_per_m2": 0.0}, "Mg": {"Vzz_1e21_V_per_m2": -0.007, "asymmetry": 0.0, "isotope": "25Mg", "quadrupole_coupling_size_MHz": 0.035, "highest_NQR_line_MHz": 0.011}, "Ge": {"Vzz_1e21_V_per_m2": 0.79, "asymmetry": 0.0, "isotope": "73Ge", "quadrupole_coupling_size_MHz": 3.74, "highest_NQR_line_MHz": 0.623}, "Cl": {"Vzz_1e21_V_per_m2": -8.23, "asymmetry": 0.56, "Vzz_axis": "at 80° to its shortest bond (to Mg)", "isotope": "35Cl", "quadrupole_coupling_size_MHz": 16.3, "highest_NQR_line_MHz": 8.55}}}, "ground_state": {"method": "r²SCAN+rVV10", "program": "dft", "energy_above_hull_meV_per_atom": 54, "magnetic_order": "none"}, "notes_on_the_results": {"notes": ["By Löwdin's projections, Cl's p orbital along the axis of Vzz holds 1.95 electrons, and the two across it 1.80 each on average. These counts move charge from anions to cations, so they compare only between sites with like neighbours, and to about 0.03 electron. In our tests an imbalance of under 0.2 electron followed the gradient poorly.", "At Pb, Vzz is under 0.005 in size, and is counted as zero."]}, "run_times": {"this_property": ["r²SCAN+rVV10 single point with electric field gradients (18 atoms, 108 k-points): 15 s on 16 vCPUs (Intel Xeon).", "r²SCAN+rVV10 single point (18 atoms, 108 k-points): 14 s on 16 vCPUs (Intel Xeon).", "Together these used 7.7 vCPU-minutes."]}}